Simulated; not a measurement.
{"formula": "CuCl", "space_group": "F-43m", "property": "relaxed structure and ground state", "method": {"name": "RPBE", "program": "dft", "in_general": "The crystal is relaxed with density functional theory in a plane-wave PAW code, using RPBE, a GGA functional, with spin. DFT starts from a learned potential's guess (PET-MAD or PET-OMat) where that lies near the starting structure, and from the starting structure too where the guess goes far. A few collinear magnetic orders are tried wherever a moment survives, and the relaxation keeps the starting symmetry unless such an order lowers it. All this is at 0 K, for perfectly ordered crystals, without zero-point energy, spin–orbit coupling, a Hubbard U or long-range dispersion forces."}, "structure": {"cell": {"a": 5.542}, "sites": [["Cu", "4a", 0, 0, 0], ["Cl", "4c", 0.25, 0.25, 0.25]], "relaxed_in": "RPBE", "starting_structure": "a measured one from the Crystallography Open Database", "before_relaxation": {"space_group": "F-43m", "cell": {"a": 5.42}, "sites": [["Cu", "4a", 0, 0, 0], ["Cl", "4c", 0.25, 0.25, 0.25]]}}, "values": {"volume_Å3_per_atom": 21.28, "density_g_per_cm3": 3.86, "formation_energy_eV_per_atom": -0.352, "band_gap_eV": 0.57, "least_direct_gap_eV": 0.57, "magnetic_order": "none"}, "measured": ["Measured at an unlisted temperature: a = 5.420 Å (Hull and Keen, Physical Review B, 1994; COD 9013925). The relaxed volume is 6.9% larger."], "notes_on_the_results": {"notes": ["Relaxed CuCl: space group F-43m, 2 atoms in the primitive cell, 21.28 Å³ per atom, 3.86 g/cm³", "Neighbours: Cu has 4 Cl at 2.40 Å [CuCl₄ tetrahedron]. Cl has 4 Cu at 2.40 Å. The shortest Cu–Cu distance is 3.92 Å.", "Formation energy: −0.352 eV per atom, from fcc Cu (space group Fm-3m) and Cl₂ molecules.", "Magnetism: no moments. No lower state came from starting with parallel or opposed spins.", "Band gap (RPBE): 0.57 eV, direct, at Γ."]}, "run_times": {"this_calculation": ["RPBE single point, 6 runs: from 1 s (2 atoms, 6×6×6 k-mesh, spin-polarised) to 6 s (4 atoms, 256 k-points, spin-polarised, light settings) on 4 vCPUs, summing to 13 s.", "RPBE relaxation (2 atoms, 8×8×8 k-mesh, 6 steps): 6 s on 4 vCPUs (Intel Xeon).", "RPBE single point with band energies, 2 runs (2 atoms, 8×8×8 k-mesh): 1 s (bands at 2 k-points) and 3 s (bands at 108 k-points) on 4 vCPUs (Intel Xeon).", "Together these used 92 vCPU-seconds."]}}